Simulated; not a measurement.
{"formula": "GaAlSb2", "space_group": "R3m", "property": "point defect", "of": {"defect": "Sb vacancy", "site": ["Sb", "3a", 0, 0, 0.6253]}, "method": {"name": "DD-RSH-CAM supercell at one k-point, with the atoms held where r²SCAN+rVV10 left them after a search in PBEsol, and corrected for its size", "program": "Our DFT code for the hybrid's energies, with VASP 6.6.1 for the search and the defect's orbitals, our DFT code for the band gap and the permittivities, and pydefect 0.10.1 for the correction", "known_error": "Seven anion vacancies' levels were 0.2 eV from measured ones on average. Those checks against measurement, and any on this hybrid's levels in the notes, took its energies from VASP, and weren't repeated with our DFT code's, which are used here."}, "notes": ["Charges from +3 to −3 were calculated, in a supercell of 48 atoms whose images lie 11.5 Å apart. There, at one mean-value k-point, away from Γ, VASP relaxed 22 defect structures with PBEsol, and then, with r²SCAN+rVV10, the best at each charge that the defect held. A relaxation stops, often at its first step in the second functional, once it is predicted to gain under 4 meV more in the first or 8 meV in the second, and that gain is counted. One that runs out of steps may have up to 50 meV left. The size correction (after Kumagai and Oba) uses a static permittivity of 13.6 to 13.8 by axis. Of two sites it is on the one that is lowest at a charge of +3, by 0.29 eV in PBEsol. Its other charges were started only there, and on another site its levels may differ.", "Only the nearest neighbours are listed, so longer bonds may be left out.", "The remaining notes are on the crystal's structure and ground state.", "Without spin–orbit coupling, a narrow gap in r²SCAN+rVV10 of a compound of Sb, Te, Hg or Tl can be too wide as well as too narrow.", "With spin–orbit coupling a gap in r²SCAN+rVV10 is usually too narrow, so it needn't be nearer the real one than the gap without."], "caution": "Some of these results are doubtful; see the notes after them.", "values": {"host_band_gap_eV": 1.16, "stable_charges": [1, -1, -2, -3], "transition_levels": [{"charges": "+1/-1", "above_valence_band_eV": 0.29, "below_conduction_band_eV": 0.86}, {"charges": "-1/-2", "above_valence_band_eV": null, "below_conduction_band_eV": null}, {"charges": "-2/-3", "above_valence_band_eV": null, "below_conduction_band_eV": null}]}, "structure": {"cell": {"a": 4.338, "c": 21.234}, "sites": [["Ga", "3a", 0, 0, 0], ["Al", "3a", 0, 0, 0.4997], ["Sb", "3a", 0, 0, 0.1246], ["Sb", "3a", 0, 0, 0.6253]], "relaxed_in": "r²SCAN+rVV10", "starting_structure": "a calculated one from the Materials Project"}, "ground_state": {"method": "r²SCAN+rVV10", "program": "our DFT code", "energy_above_hull_meV_per_atom": 3, "magnetic_order": "none"}, "notes_on_the_results": {"notes": ["VASP then ran DD-RSH-CAM on six of the defect's structures and on the perfect cell, with the atoms held. Those are the states that were stable in r²SCAN or might become so, and the hybrid hasn't tested any other charge. The valence-band top is the perfect cell's highest level, moved by r²SCAN's step from its k-point to the true top, and the gap of 1.2 eV is DD-RSH-CAM's by our DFT code. These values leave out spin–orbit coupling, which narrows the ground state's gap by 0.21 eV. DD-RSH-CAM's share of exact exchange falls from 100% at short range to 8% at long range, which is the inverse of the crystal's electronic permittivity, and is half way between at 0.4 Å. Our DFT code then ran each of VASP's DD-RSH-CAM supercells again, with its own PAW files, starting from VASP's spins, and sought no other spin. The hybrid's energies and forces, the potentials for its size corrections and the perfect cell's levels are all our DFT code's. VASP's runs give only the shapes and heights of the defect's orbitals, which decide whether a state counts, and the atoms' shares of the spin.", "A carrier is widely spread in the hybrid. In so small a cell its exchange with itself and the size correction then make its level too deep, so that isn't settled. In our tests such acceptors came out 0.15 to 0.35 eV deeper than measured.", "As the Fermi level rises through the gap, the defect's charge goes from +1 to −1, then −2, then −3. (+1/−1) lies 0.29 eV above the valence-band top and 0.86 eV below the conduction-band bottom. It takes more than one electron at once (negative U), and there the charge 0 lies 0.27 eV higher by a hydrogen-like estimate. (−1/−2) isn't settled, and came out 0.83 eV above the valence-band top and 0.33 eV below the conduction-band bottom. (−2/−3) isn't settled, and came out 0.87 eV above the valence-band top and 0.29 eV below the conduction-band bottom.", "Counting from the valence-band top, the study from r²SCAN+rVV10's energies, in HSE06's gap of 1.0 eV, has (+1/−1) at 0.37 eV; (−1/−2) at 0.54 eV; (−2/−3) at 0.63 eV. That puts (+1/−1) 0.67 eV, (−1/−2) 0.50 eV and (−2/−3) 0.42 eV below HSE06's conduction-band bottom. Not all of that study's levels are settled.", "At a charge of +1, its 3 nearest Ga (at first 2.65 Å away) move by up to 0.5 Å outwards and 0.5 Å inwards, and its nearest Al (at first 2.67 Å away) moves about 0.55 Å inwards. At a charge of −1, one Al atom nearby moves 1.1 Å towards the site, and then has 3 Ga at 2.81 to 3.21 Å and 3 Sb at 2.83 to 2.94 Å. At a charge of −2, with one unpaired electron, one Al atom nearby moves 1.5 Å towards the site, and then has 3 Ga at 2.68 to 2.77 Å and 3 Sb at 3.06 to 3.10 Å. At a charge of −3, one Al atom nearby moves 1.7 Å towards the site, and then has 3 Ga at 2.62 Å.", "At a charge of −2 a carrier has a wide orbital, which in so small a cell gains up to 0.14 eV too much by exchange with itself, so it may be bound that much less.", "That near the conduction-band bottom, and at so high a charge, (−2/−3) may not lie in the gap at all, given the error of the correction for the cell's size."]}, "run_times": {"this_property": ["Our DFT code, r²SCAN DFPT permittivity and Born charges with their ground state (4 atoms, 392 k-points, further k-points of its own for the field's response): 36 s on 16 vCPUs (AMD EPYC).", "Our DFT code, RPA@r²SCAN dielectric matrix at one q-point with its ground state (4 atoms, 4 k-points, 1,035 empty bands, 150 eV screening cutoff): 5 s on 16 vCPUs (AMD EPYC).", "Our DFT code, DD-RSH-CAM single point (4 atoms, 108 k-points): 10 s on 16 vCPUs (AMD EPYC).", "Our DFT code, DD-RSH-CAM's screened stand-in single point with band energies (4 atoms, 108 k-points, bands at 1 k-point): 23 s on 16 vCPUs (Intel Xeon).", "Our DFT code, r²SCAN single point, 2 runs (4 atoms): 5 s (108 k-points) and 8 s (392 k-points) on 4 vCPUs (AMD EPYC).", "Our DFT code, r²SCAN single point with band energies, 4 runs (4 atoms, 196 k-points): from 6 s (bands at 4 k-points) to 12 s (bands at 98 k-points) on 4 vCPUs, summing to 32 s.", "Our DFT code, HSE06 single point with band energies (4 atoms, 108 k-points, bands at 1 k-point): 20 s on 16 vCPUs (AMD EPYC).", "Our DFT code, r²SCAN DFPT Γ-point phonons, permittivity and Born charges with their ground state (4 atoms, 392 k-points, further k-points of its own for the field's response): 2.6 min on 4 vCPUs (Intel Xeon 6975P-C).", "pydefect, finite-size charge corrections, 37 runs: 2 to 4 s each on 4 vCPUs, summing to 87 s.", "Our DFT code, DD-RSH-CAM single point of a supercell, 7 runs (1 k-point): from 85 s (47 atoms) to 6.6 min (48 atoms) on 4 vCPUs (Intel Xeon), summing to 22 min.", "Its runs, timed or not, include those on the perfect crystal, and the semilocal search for the defect's structures."]}}